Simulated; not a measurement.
{"formula": "Gd3Sb5O12", "space_group": "I-43m", "property": "band gap", "method": {"name": "HSE06, without phonons or spin–orbit coupling, but for the values that name the coupling", "program": "dft", "known_error": "In our tests on crystals other than halides to which it gave 4 to 6 eV, HSE06 missed 14 measured band gaps by 0.4 eV on average, nearly always too narrow, and 28 edges of absorption by as much, either way."}, "notes": ["The least direct gap is taken within one spin.", "That is with the moments along c, and is only an estimate, since a magnet's band edges may be other states in the two methods.", "The remaining notes are on the crystal's structure and ground state.", "r²SCAN can choose the wrong magnetic order, or give one to a crystal that really has none."], "caution": "The crystal's structure or ground state is in some doubt; see the notes after the results.", "values": {"band_gap_eV": 4.24, "gap_type": "indirect, but nearly direct", "valence_top_at": "P", "conduction_bottom_at": "N", "least_direct_gap_eV": 4.27, "least_direct_gap_at": "N", "band_gap_with_spin_orbit_eV": 4.23}, "structure": {"cell": {"a": 10.886}, "sites": [["Gd", "12d", 0.25, 0.5, 0], ["Sb", "8c", 0.244, 0.244, 0.244], ["Sb", "12e", 0.2817, 0, 0], ["O", "24g", 0.0991, 0.0991, 0.3947], ["O", "24g", 0.1389, 0.1389, 0.6628]], "relaxed_in": "r²SCAN", "starting_structure": "a measured one from the Crystallography Open Database"}, "ground_state": {"method": "r²SCAN", "program": "dft", "energy_above_hull_meV_per_atom": 0, "band_gap_eV": 3.58, "band_gap_with_spin_orbit_eV": 3.57, "magnetic_order": "ferrimagnetic", "kind_of_order_is_decided_in_this_method": false}, "notes_on_the_results": {"notes": ["At their nearest, the two edges' k-points lie 0.29 Å⁻¹ apart.", "Both edges belong to the majority spin.", "The gap with spin–orbit coupling is HSE06's, less the 0.01 eV that the coupling takes from the gap in r²SCAN on this structure.", "The remaining notes are on the crystal's structure and ground state.", "The magnetic order is undecided, since the lowest states are too close to rank with confidence."]}, "run_times": {"this_property": ["HSE06 single point with band energies (40 atoms, 2×2×2 k-mesh, bands at 2 k-points, spin-polarised): 58 s on 32 vCPUs (AMD EPYC)."]}}